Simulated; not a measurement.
{"formula": "LaGaSe2", "space_group": "P2_1/m", "property": "electric field gradients and quadrupole couplings", "method": {"name": "r²SCAN+rVV10", "program": "dft", "known_error": "In our tests on 74 crystals, 83 quadrupole couplings of various elements lay typically 10% from the measured ones, and within 25% four times in five, though small ones can be far off."}, "notes": ["The gradients are for atoms at rest. Vzz is the tensor's principal value of largest size. A coupling is the size of eQVzz/h, for the isotope's tabulated quadrupole moment Q (Stone, IAEA, INDC(NDS)-0833, 2021). A site's number counts its element's sites in the structure's order."], "caution": "The crystal's structure or ground state is in some doubt; see the notes after the results.", "structure": {"cell": {"a": 4.208, "b": 4.232, "c": 11.067, "beta": 91.22}, "sites": [["La", "2e", 0.2394, 0.25, 0.3275], ["Ga", "2e", 0.6615, 0.25, 0.8846], ["Se", "2e", 0.2542, 0.25, 0.6067], ["Se", "2e", 0.7407, 0.25, 0.1114]], "relaxed_in": "r²SCAN+rVV10", "starting_structure": "a calculated one from the Alexandria database"}, "values": {"sites": {"La": {"Vzz_1e21_V_per_m2": 1.89, "asymmetry": 0.24, "isotope": "139La", "quadrupole_coupling_size_MHz": 9.42, "highest_NQR_line_MHz": 2.01}, "Ga": {"Vzz_1e21_V_per_m2": -7.63, "asymmetry": 0.33, "Vzz_axis": "at 22° to its shortest bond (to Se)", "isotope": "69Ga", "quadrupole_coupling_size_MHz": 31.6, "highest_NQR_line_MHz": 16.1}, "Se1": {"Vzz_1e21_V_per_m2": -3.57, "asymmetry": 0.12}, "Se2": {"Vzz_1e21_V_per_m2": 2.46, "asymmetry": 0.34}}}, "ground_state": {"method": "r²SCAN+rVV10", "program": "dft", "energy_above_hull_meV_per_atom": 56, "magnetic_order": "none"}, "notes_on_the_results": {"notes": ["By Löwdin's projections, Ga's p orbital along the axis of Vzz holds 0.62 electrons, and the two across it 0.47 each on average. These counts move charge from anions to cations, so they compare only between sites with like neighbours, and to about 0.03 electron. In our tests an imbalance of under 0.2 electron followed the gradient poorly.", "The remaining notes are on the crystal's structure and ground state.", "Another structure of this formula, one from Alexandria in space group Pm, lies 28 meV per atom below the crystal.", "In r²SCAN+rVV10, a gap as narrow as this crystal's is often half the real one, or less."]}, "run_times": {"this_property": ["r²SCAN+rVV10 single point with electric field gradients (8 atoms, 196 k-points): 11 s on 4 vCPUs (AMD EPYC).", "r²SCAN+rVV10 single point (8 atoms, 196 k-points): 20 s on 4 vCPUs (AMD EPYC).", "Together these used 2.1 vCPU-minutes."]}}